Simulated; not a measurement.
{"formula": "La5Ag4In", "space_group": "P4/mmm", "property": "plasma frequency and Fermi velocity", "method": {"name": "r²SCAN", "program": "The DFT code and BoltzTraP2 26.3.1", "known_error": "In our tests on 28 metals, its plasma frequencies missed the measured ones by 13% in the median and were mostly too high, most of all in the magnets Fe and FeSn, at 1.7 and 2.6 times the measured."}, "notes": ["BoltzTraP2 interpolated the bands from 98 irreducible k-points. The sums over the Fermi surface are at 300 K, without spin–orbit coupling. The plasma frequency is Drude's, unscreened. All electrons are taken to have one mean free path λ, which isn't calculated. Correlations that make electrons heavier are left out."], "structure": {"cell": {"a": 3.823, "c": 19.446}, "sites": [["La", "1a", 0, 0, 0], ["La", "2g", 0, 0, 0.1961], ["La", "2g", 0, 0, 0.3928], ["Ag", "2h", 0.5, 0.5, 0.0978], ["Ag", "2h", 0.5, 0.5, 0.2921], ["In", "1d", 0.5, 0.5, 0.5]], "relaxed_in": "r²SCAN", "starting_structure": "a calculated one from the Alexandria database"}, "values": {"plasma_frequency_eV": 3.47, "rms_fermi_velocity_1e5_m_per_s": 4.38, "resistivity_times_mean_free_path_1e-16_ohm_m2": 19.9, "lowest_plasma_frequency_eV": 3.04, "highest_plasma_frequency_eV": 3.66, "resistivity_times_mean_free_path_along_best_axis_1e-16_ohm_m2": 18.2, "resistivity_times_mean_free_path_along_worst_axis_1e-16_ohm_m2": 24.1}, "ground_state": {"method": "r²SCAN", "program": "dft", "energy_above_hull_meV_per_atom": 14, "magnetic_order": "none"}, "notes_on_the_results": {"notes": ["The plasma frequency is 3.66 eV in the ab plane and 3.04 along c, with a root mean square of 3.47. On their own k-mesh, these sums have 0.68 states per eV and atom at the Fermi level.", "The resistivity times λ is 18.2 × 10⁻¹⁶ Ω m² in the ab plane and 24.1 along c, with a harmonic mean of 19.9."]}, "run_times": {"this_property": ["r²SCAN single point with band energies (10 atoms, 162 k-points, bands at 44 k-points): 28 s on 4 vCPUs (AMD EPYC).", "r²SCAN single point with band energies, 2 runs (10 atoms, 162 k-points): 14 s (bands at 98 k-points) and 39 s (bands at 320 k-points) on 16 vCPUs (AMD EPYC).", "BoltzTraP2, band interpolation and Boltzmann transport, 2 runs (10 atoms, 10 bands): 3 s (98 irreducible k-points) and 4 s (44 irreducible k-points) on 4 vCPUs (AMD EPYC).", "Together these used 16 vCPU-minutes."]}}